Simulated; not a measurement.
{"formula": "CaLa2O4", "space_group": "Fd-3m", "property": "spin–orbit splittings at the band edges", "method": {"name": "r²SCAN with spin–orbit coupling", "program": "dft", "known_error": "In our tests on 11 semiconductors with no atom heavier than tellurium, r²SCAN's split-off energies were typically 5% under the measured ones (in Carrier and Wei, arXiv:cond-mat/0403409), while its gaps are usually too narrow, and its spin splittings have had only one test against measurement (Sakano et al., arXiv:1205.3005)."}, "notes": ["The bands, and so the gap, were made self-consistent with spin–orbit coupling, with no atom moved.", "The crystal has an inversion, which with time reversal keeps every level twofold, so no band's spins are split.", "The remaining notes are on the crystal's structure and ground state.", "The gap in r²SCAN is typically 20 to 30% too narrow, by our tests."], "caution": "The crystal's structure or ground state is in some doubt; see the notes after the results.", "values": {"r²SCAN_gap_without_the_coupling_eV": 4.32, "r²SCAN_gap_with_the_coupling_eV": 4.29, "valence_top_at": "L", "conduction_bottom_at": "Γ", "valence_spin_splitting_meV": 0, "valence_spin_splitting_coefficient_α_eV_Å": 0, "conduction_spin_splitting_meV": 0, "conduction_spin_splitting_coefficient_α_eV_Å": 0}, "structure": {"origin_choice": 2, "cell": {"a": 10.143}, "sites": [["Ca", "8a", 0.125, 0.125, 0.125], ["La", "16d", 0.5, 0.5, 0.5], ["O", "32e", 0.2598, 0.2598, 0.2598]], "relaxed_in": "r²SCAN", "starting_structure": "a calculated one from the Open Quantum Materials Database"}, "ground_state": {"method": "r²SCAN", "program": "dft", "energy_above_hull_meV_per_atom": 158, "magnetic_order": "none"}, "notes_on_the_results": {"notes": ["Without the coupling, the valence edge at L has three levels within 63 meV. With it, the second pair of levels there lies 29 meV lower than the first, and the third 149 meV lower. The closest fit to one threefold level has a split-off energy of 126 meV. That doesn't count as a value, since without the coupling another level lies only 240 meV beyond them, and may be among those pairs.", "Without the coupling, the conduction edge isn't a threefold level that lies clear of the other bands, so it gets no split-off energy.", "The remaining notes are on the crystal's structure and ground state.", "Another structure of this formula, one built by analogy with a form of BaLa₂O₄, in space group Pnma, lies 27 meV per atom below the crystal."]}, "run_times": {"this_property": ["r²SCAN+SOC single point with band energies (14 atoms, 4×4×4 k-mesh, with a search for the band edges over many further k-points): 13 s on 16 vCPUs (AMD EPYC)."]}}